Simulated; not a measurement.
{"formula": "HgCdTe2", "space_group": "Pnma", "property": "lattice thermal conductivity", "of": {"temperature_K": 600}, "method": {"name": "the phonons' Boltzmann equation with three-phonon, four-phonon and isotope scattering, and wave-like tunnelling between branches, on forces from r²SCAN+rVV10", "program": "The DFT code, phono3py 4.13 and FourPhonon 1.3, with our own scripts for the force constants", "known_error": "In our tests near 300 K, some in PBEsol, crystals that were too anharmonic for this method or had imaginary modes came out at 0.3 to 4 times the measured value."}, "notes": ["Hg and Cd are ordered here on sites with like surroundings, over which a real sample may mix them at random. The conductivity is the ordered model's. Scattering by disorder is left out, so the disordered alloy's may be several times lower, above all where it mixes unlike masses.", "An element's sites are numbered in the order in which the structure lists them.", "Wavevectors q are in the reciprocal axes of the conventional cell.", "The values leave out spin–orbit coupling.", "The remaining notes are on the crystal's structure and ground state.", "Without spin–orbit coupling, a narrow gap in r²SCAN+rVV10 of a compound of Sb, Te, Hg or Tl can be too wide as well as too narrow.", "With spin–orbit coupling a gap in r²SCAN+rVV10 is usually too narrow, so it needn't be nearer the real one than the gap without."], "caution": "Some of these results are doubtful; see the notes after them.", "values": {"conductivity_W_per_m_K": null}, "structure": {"cell": {"a": 11.419, "b": 4.554, "c": 12.322}, "sites": [["Hg", "4c", 0.1247, 0.25, 0.1047], ["Cd", "4c", 0.045, 0.25, 0.6333], ["Te", "4c", 0.3547, 0.25, 0.0361], ["Te", "4c", 0.5066, 0.25, 0.6458]], "relaxed_in": "r²SCAN+rVV10", "starting_structure": "a calculated one from the Alexandria database"}, "ground_state": {"method": "r²SCAN+rVV10", "program": "dft", "energy_above_hull_meV_per_atom": 126, "magnetic_order": "none"}, "notes_on_the_results": {"notes": ["The conductivity isn't settled, since in displacements as large as thermal motion's at 600 K the cubic forces are 37.8% of the harmonic ones, and we trust force constants of the lattice at rest only up to 30%. The fitted force constants give no imaginary phonon.", "Its phonons' widths are on average 19.7% of their frequencies, counting none as over 100%, where we trust this perturbation theory only up to 8%. Without four-phonon scattering, whose calculated rates are unsure once they are so high, the mean width would be 11.5%. The solution itself came to 0.23 W/(m K), as a mean over directions. That and the figures below may be far off, and count as no values. In our tests, crystals that were too anharmonic mostly came out at 0.4 to 0.9 times their measured conductivities, but CuI at 4 times. The force constants were fitted to the forces in 86 randomly displaced supercells, with Born charges found by perturbation theory with r²SCAN.", "By direction, the solution came to 0.18 W/(m K) along a, 0.36 along b and 0.16 along c.", "The heat capacity is 1.03 MJ/(m³ K). In displacements as large as classical thermal motion's, the cubic forces are 38% of the harmonic ones. The strongest bonds set that figure, which says little of a loosely held atom. Over all the modes, most of which carry little heat, the phonons' widths are on average 19.7% of their frequencies, and would be 11.5% without four-phonon scattering. Four-phonon collisions make 46% of the scattering of those that carry the heat.", "Half of the heat is carried by phonons below 18 cm⁻¹, and nine tenths below 50, in a spectrum that reaches 181 and whose widest gap runs from 78 to 95. Half is carried by free paths of over 2.1 nm, in modes that hold 2.6% of the heat capacity. Half is carried by phonons that are faster than 0.97 km/s, and half by those that live longer than 2.2 ps. These medians follow whichever modes still carry the heat, so more scattering can raise them. Those figures are of the mean over directions. In the worst one, half of the heat is carried by modes that hold 0.65% of the heat capacity, and the carriers' velocities have a median component that way of 0.63 km/s, and their lifetimes a median of 2.5 ps. In the best, those are 2.1%, 0.91 km/s and 2.1 ps.", "By frequency, in steps of 20 cm⁻¹ from zero, the shares of the heat are 56, 28, 7, 1, 0, 3 and 2%, with 3% above 140. By branch, counted from the lowest at each wavevector, the first 6 carry 17, 16, 10, 7, 7 and 4%, and the other 42 together 39%.", "These are the 8 modes with the largest shares of the heat on this mesh of 525 wavevectors, each with its number of equivalent wavevectors, its frequency, speed and lifetime, and their joint share: branch 4 at q = (1/7, 1/15, 0), ×4, 14 cm⁻¹, 2.2 km/s, 5.0 ps, 2.1%; branch 2 at q = (1/7, 1/15, 0), ×4, 8 cm⁻¹, 1.4 km/s, 10 ps, 1.7%; branch 3 at q = (0, 1/15, 0), ×2, 13 cm⁻¹, 2.4 km/s, 5.2 ps, 1.6%; branch 2 at q = (0, 1/15, 1/5), ×4, 10 cm⁻¹, 1.3 km/s, 8.7 ps, 1.3%; branch 1 at q = (1/7, 1/15, 1/5), ×8, 7 cm⁻¹, 1.0 km/s, 7.6 ps, 1.3%; branch 2 at q = (0, 1/15, 0), ×2, 4 cm⁻¹, 1.0 km/s, 25 ps, 1.3%; branch 2 at q = (1/7, 1/15, 1/5), ×8, 10 cm⁻¹, 1.1 km/s, 6.3 ps, 1.2%; branch 2 at q = (1/7, 0, 1/5), ×4, 6 cm⁻¹, 1.0 km/s, 12 ps, 1.2%. The modes nearest Γ also stand for the longer waves that the mesh misses, so their shares, and those of the lowest frequencies, depend on the mesh. The four-phonon rates are sampled at random, so the lifetime and share of a mode that is scattered mostly that way can be far off.", "It would be 52% higher without four-phonon scattering, the same with one isotope of each element, and 3% lower by relaxation times, which treat every collision as resisting the flow. Tunnelling between modes gives 58% of it, or 0.14 W/(m K), which is left out of the shares of the heat above. Our own correction for the longest sound waves, which phono3py's mesh samples poorly, gives 3% of the conductivity. In grains of 100 nm, whose walls scatter every phonon, it is 0.23 W/(m K), or 100% as much. That includes 0.14 W/(m K) of tunnelling, which was calculated again with the walls' scattering added to the modes' widths. Of the heat in those grains, tunnelling aside, half is carried below 19 cm⁻¹ and nine tenths below 52, and the lowest three branches carry 41%. With tunnelling, the conductivity within such a grain is 0.18 W/(m K) along a, 0.35 along b and 0.16 along c. Tunnelling isn't calculated again for the mean values without four-phonon scattering and with one isotope of each element, but is held at 0.14 W/(m K).", "By the fitted force constants, the lowest optical mode at Γ is 12 cm⁻¹, moving the atoms mostly along b, with 57% of its kinetic energy on Hg and 35% on Te (26% on Te2); and the lowest mode of the waves that double the cell, at q = (0, 0, 1/2), is 8 cm⁻¹, moving the atoms mostly along a, with 43% of its kinetic energy on Te (22% on Te2 and 22% on Te1), 37% on Hg and 20% on Cd. Under 40 cm⁻¹ the fit can be off by tens of cm⁻¹, and can hide a weak instability. A mode can be low because its atoms are heavy, so these shares needn't show which atom is held most loosely.", "At 600 K its phonons are strongly damped. Heat then also shifts their frequencies, which is left out, and can change the value by a third or more.", "In its harmonic spectrum, by frozen waves, a mode at Γ or on the zone's boundary is too soft, beside the calculation's noise, to be sure of its frequency or that it's real.", "The remaining notes are on the crystal's structure and ground state.", "Another structure of this formula, one from the Materials Project in space group R3m, lies 122 meV per atom below the crystal.", "The ground state's band edges weren't searched for again with spin–orbit coupling, so its gap with that may be too wide."]}, "run_times": {"this_property": ["Drawing of randomly displaced supercells: 1 s on 4 vCPUs (AMD EPYC).", "r²SCAN+rVV10 single point, 90 runs: from 12 s (64 atoms, 2 k-points) to 1.9 min (80 atoms, 2×2×2 k-mesh) on 16 vCPUs, summing to 56 min.", "r²SCAN DFPT permittivity and Born charges with their ground state (16 atoms, 72 k-points, further k-points of its own for the field's response): 2.0 min on 16 vCPUs (AMD EPYC).", "phono3py and FourPhonon, phonon Boltzmann transport with three-phonon scattering and randomly sampled four-phonon processes, after a fit of force constants to given forces (16 atoms, 525 three-phonon q-points): 5.0 min on 16 vCPUs (AMD EPYC).", "Together these used 17 vCPU-hours."]}}